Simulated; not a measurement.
{"material": "amorphous ZrO₂ on AlGaAs₂", "family": "amorphous insulators on silicon, germanium and other cubic channels", "design": {"channel": "AlGaAs2", "host": "Zr", "guest": null, "share": 0.1, "nitrogen": 0}, "what": "one periodic stack of amorphous ZrO₂ and AlGaAs₂(001), with two interfaces", "formula": "Al24Ga24Zr42As40O96", "method": "A stack is periodic, with two abrupt interfaces on AlGaAs₂(001), and has no native oxide, interlayer, hydrogen or fixed charge. Both of the channel's faces end in Al and Ga. The insulator has just enough extra anions to take the electrons of the faces' cut bonds. The channel is an unstrained, ordered cell of eight atoms, and not a random alloy. The insulator was melted and quenched between the faces by the learned potential PET-MAD, with every mass set to 25 u, under restraints that keep the channel whole, its back bonds free of anions, the anions apart and the film unpolarised. Then r²SCAN relaxed it for up to about eight steps at one k-point, with the channel's inner planes held, and lined up the two sides by the potentials at their atoms. The insulator's edges are medians over 6 cells of the glass alone, which PET-MAD quenched and r²SCAN relaxed. They are from PBE0 with 1/ε∞ of exact exchange, in one snapshot of PET-MAD's zero-point and 300 K vibrations. The channel's edges are HSE06's at r²SCAN's lattice, with the valence edge raised as spin–orbit coupling raises r²SCAN's. The code is our DFT code, but for the channel's lattice and spin–orbit shift and the glass's ε∞, which are VASP's.", "check_against_measurements": {"summary": "This method failed its check, against internal photoemission from one group on 12 channels and photoemission from seven groups on silicon. Between channels, a change in the insulator's conduction edge over the channel's valence edge was 0.68 eV off (root mean square), where 0.5 was allowed and predicting no change gives 0.70. A change of insulator was 0.69 eV off for electrons, against 0.64, and 0.87 for holes, against 0.92. Without silica, both were about twice as far off as predicting no change. Against internal photoemission, the conduction edges of insulators other than silica lay 0.5 eV too low on silicon, on average, and 0.5 eV too high on germanium. Barriers for holes were 0.7 eV too high on average, and Al₂O₃'s and HfO₂'s on silicon 0.9 to 2.3 eV too high. Nine of the alloy channels weren't compared, SiGe among them. The channel's gap, which the barrier for electrons subtracts, is unchecked, as are the density, the permittivity and the bonds.", "properties": {}}, "caveats": ["The potential feels no long-range field, and it sets where the ions near the interface end up, and so the interface's dipole. Melting eight pairs again in r²SCAN moved their mean barriers by up to 0.7 eV, and the standard errors leave that out.", "A stack has a gap if r²SCAN gives it over 0.3 eV at its one k-point. The others are averaged in, and the mean is unsound if they are the majority.", "By our own rule, a cell is partly crystallised if its cations' strongest Bragg peak is over half a perfect crystal's. Glassy ones have 0.15 to 0.4 of it, and some lie between.", "The hybrid's gaps of these glasses can miss those of real films by about 2 eV either way. Silica's is 9.9 eV against a measured 8.9 (Afanas'ev and Stesmans, 2000)."], "this_stack": {"electron_barrier_ev": 0.667, "hole_barrier_ev": 3.045, "r2scan_gap_at_one_k_point_ev": 1.939}, "mean_of_all_stacks": {"electron_barrier_ev": 0.765, "hole_barrier_ev": 2.947, "percent_with_a_gap": 100.0}, "partly_crystallised": false, "strongest_bragg_peak_of_the_cations": 0.179, "mean_atom_of_the_channel_faces": {"bonds_to_insulator_anions": 2.188, "bonds_to_insulator_cations": 0.125, "bonds_along_the_face": 0.0, "share_with_under_four_bonds": 0.0}, "largest_force_left_ev_angstrom": 0.099, "quench_ps": 13.8, "structure_from_learned_potential": {"lattice_angstrom": [[11.347, 0.0, 0.0], [0.0, 11.347, 0.0], [0.0, 0.0, 30.489]], "sites_fractional": [["Al", 0.0566, 0.993, 0.4858], ["Ga", 0.2803, 0.2822, 0.4628], ["Al", 0.9803, 0.5316, 0.4775], ["Ga", 0.2167, 0.7097, 0.4618], ["Al", 0.5254, 0.0414, 0.4674], ["Ga", 0.7386, 0.2257, 0.4574], ["Al", 0.5068, 0.5249, 0.4729], ["Ga", 0.7256, 0.7459, 0.4562], ["As", 0.115, 0.3859, 0.4249], ["As", 0.3803, 0.1332, 0.4188], ["As", 0.1247, 0.8765, 0.4216], ["As", 0.3749, 0.62, 0.4192], ["As", 0.6275, 0.3863, 0.4227], ["As", 0.8851, 0.1054, 0.4217], ["As", 0.6151, 0.8913, 0.4149], ["As", 0.8729, 0.6297, 0.4171], ["Al", 0.9986, 0.2475, 0.3761], ["Ga", 0.2525, 0.0003, 0.3737], ["Al", 0.0004, 0.7547, 0.3725], ["Ga", 0.2453, 0.494, 0.3733], ["Al", 0.5061, 0.2588, 0.373], ["Ga", 0.7554, 0.0034, 0.3713], ["Al", 0.4963, 0.7531, 0.3725], ["Ga", 0.7507, 0.4992, 0.3721], ["As", 0.1246, 0.125, 0.3257], ["As", 0.3754, 0.375, 0.3257], ["As", 0.1246, 0.625, 0.3257], ["As", 0.3754, 0.875, 0.3257], ["As", 0.6246, 0.125, 0.3257], ["As", 0.8754, 0.375, 0.3257], ["As", 0.6246, 0.625, 0.3257], ["As", 0.8754, 0.875, 0.3257], ["Al", 0.0, 0.0, 0.2791], ["Ga", 0.25, 0.25, 0.2791], ["Al", 0.0, 0.5, 0.2791], ["Ga", 0.25, 0.75, 0.2791], ["Al", 0.5, 0.0, 0.2791], ["Ga", 0.75, 0.25, 0.2791], ["Al", 0.5, 0.5, 0.2791], ["Ga", 0.75, 0.75, 0.2791], ["As", 0.1246, 0.375, 0.2326], ["As", 0.3754, 0.125, 0.2326], ["As", 0.1246, 0.875, 0.2326], ["As", 0.3754, 0.625, 0.2326], ["As", 0.6246, 0.375, 0.2326], ["As", 0.8754, 0.125, 0.2326], ["As", 0.6246, 0.875, 0.2326], ["As", 0.8754, 0.625, 0.2326], ["Al", 0.0, 0.25, 0.1861], ["Ga", 0.25, 0.0, 0.1861], ["Al", 0.0, 0.75, 0.1861], ["Ga", 0.25, 0.5, 0.1861], ["Al", 0.5, 0.25, 0.1861], ["Ga", 0.75, 0.0, 0.1861], ["Al", 0.5, 0.75, 0.1861], ["Ga", 0.75, 0.5, 0.1861], ["As", 0.1246, 0.125, 0.1396], ["As", 0.3754, 0.375, 0.1396], ["As", 0.1246, 0.625, 0.1396], ["As", 0.3754, 0.875, 0.1396], ["As", 0.6246, 0.125, 0.1396], ["As", 0.8754, 0.375, 0.1396], ["As", 0.6246, 0.625, 0.1396], ["As", 0.8754, 0.875, 0.1396], ["Al", 0.0016, 0.9988, 0.0898], ["Ga", 0.2484, 0.25, 0.0896], ["Al", 0.0097, 0.4969, 0.0897], ["Ga", 0.2456, 0.7524, 0.0941], ["Al", 0.5044, 0.005, 0.0899], ["Ga", 0.7512, 0.2462, 0.0922], ["Al", 0.5055, 0.4981, 0.0949], ["Ga", 0.7537, 0.7461, 0.0935], ["As", 0.1315, 0.3738, 0.0365], ["As", 0.3873, 0.143, 0.0424], ["As", 0.1317, 0.8726, 0.0426], ["As", 0.3738, 0.6213, 0.0533], ["As", 0.6349, 0.3834, 0.0479], ["As", 0.8684, 0.1206, 0.0421], ["As", 0.6346, 0.8701, 0.0457], ["As", 0.8842, 0.6301, 0.0461], ["Al", 0.9721, 0.262, 0.9944], ["Ga", 0.2855, 0.9878, 0.0021], ["Al", 0.977, 0.7732, 0.9951], ["Ga", 0.2875, 0.5029, 0.9954], ["Al", 0.4933, 0.3053, 0.9963], ["Ga", 0.7663, 0.9683, 0.9903], ["Al", 0.4807, 0.7535, 0.0082], ["Ga", 0.7804, 0.4827, 0.0011], ["Zr", 0.7517, 0.8982, 0.862], ["O", 0.8415, 0.2122, 0.7535], ["O", 0.236, 0.6039, 0.9536], ["O", 0.8335, 0.5022, 0.5957], ["O", 0.618, 0.1641, 0.7591], ["Zr", 0.9253, 0.0953, 0.6254], ["O", 0.5766, 0.8405, 0.8667], ["O", 0.4468, 0.7025, 0.7004], ["Zr", 0.5218, 0.722, 0.6407], ["O", 0.4481, 0.6216, 0.8814], ["Zr", 0.7588, 0.8515, 0.733], ["O", 0.4789, 0.8976, 0.6591], ["Zr", 0.8705, 0.288, 0.9022], ["O", 0.6818, 0.5614, 0.8697], ["O", 0.4787, 0.3684, 0.8788], ["O", 0.9891, 0.6881, 0.9478], ["O", 0.4097, 0.358, 0.6635], ["O", 0.8991, 0.21, 0.8401], ["O", 0.5844, 0.5427, 0.6398], ["O", 0.08, 0.6449, 0.4946], ["Zr", 0.5709, 0.8375, 0.5352], ["O", 0.9574, 0.7289, 0.5751], ["Zr", 0.7148, 0.17, 0.7043], ["Zr", 0.5377, 0.1974, 0.895], ["O", 0.2109, 0.8809, 0.7016], ["O", 0.3438, 0.0556, 0.7352], ["O", 0.8696, 0.3626, 0.9721], ["O", 0.4665, 0.9434, 0.5046], ["O", 0.3428, 0.0604, 0.6048], ["O", 0.9069, 0.917, 0.6255], ["O", 0.4271, 0.4323, 0.9723], ["O", 0.5676, 0.2314, 0.9562], ["O", 0.0459, 0.6036, 0.8751], ["O", 0.9218, 0.9111, 0.9735], ["O", 0.0242, 0.4199, 0.5227], ["Zr", 0.8405, 0.866, 0.5633], ["O", 0.8256, 0.7491, 0.8713], ["O", 0.0704, 0.1497, 0.5897], ["Zr", 0.5104, 0.0492, 0.6244], ["O", 0.8532, 0.5625, 0.5161], ["O", 0.6313, 0.3792, 0.5705], ["O", 0.3223, 0.4355, 0.5804], ["O", 0.9076, 0.9953, 0.8775], ["O", 0.0487, 0.5723, 0.7771], ["O", 0.8505, 0.5583, 0.6764], ["O", 0.0857, 0.1766, 0.7776], ["Zr", 0.394, 0.865, 0.7229], ["O", 0.5383, 0.7033, 0.9576], ["O", 0.1624, 0.6253, 0.582], ["O", 0.7078, 0.3632, 0.678], ["O", 0.6103, 0.0973, 0.8392], ["Zr", 0.0136, 0.0685, 0.8259], ["O", 0.8971, 0.4414, 0.881], ["O", 0.4519, 0.0422, 0.9175], ["O", 0.977, 0.8947, 0.5206], ["O", 0.7363, 0.5557, 0.9495], ["O", 0.0372, 0.0288, 0.6832], ["Zr", 0.0069, 0.2594, 0.728], ["O", 0.3967, 0.2613, 0.7729], ["O", 0.1887, 0.9559, 0.5204], ["O", 0.3491, 0.6344, 0.6308], ["O", 0.527, 0.6594, 0.8005], ["Zr", 0.551, 0.5415, 0.9173], ["O", 0.6231, 0.1417, 0.4951], ["O", 0.2966, 0.2236, 0.5247], ["O", 0.2108, 0.0374, 0.9506], ["O", 0.519, 0.1687, 0.6778], ["O", 0.9859, 0.1837, 0.9432], ["Zr", 0.432, 0.3468, 0.5449], ["Zr", 0.1602, 0.7035, 0.9102], ["Zr", 0.4737, 0.0725, 0.7932], ["O", 0.339, 0.7495, 0.7711], ["Zr", 0.0349, 0.0067, 0.929], ["O", 0.4066, 0.8794, 0.9875], ["O", 0.7376, 0.8468, 0.5075], ["O", 0.132, 0.0878, 0.871], ["Zr", 0.9611, 0.6187, 0.725], ["O", 0.4922, 0.5282, 0.5335], ["O", 0.0652, 0.1418, 0.5016], ["Zr", 0.867, 0.6042, 0.9041], ["Zr", 0.703, 0.1837, 0.561], ["O", 0.2744, 0.5121, 0.7092], ["O", 0.4038, 0.3888, 0.4806], ["O", 0.5302, 0.9267, 0.7577], ["O", 0.6192, 0.9685, 0.5782], ["O", 0.0884, 0.665, 0.6755], ["O", 0.9934, 0.4226, 0.71], ["O", 0.7077, 0.2603, 0.883], ["O", 0.6954, 0.1545, 0.6299], ["Zr", 0.2954, 0.0053, 0.8858], ["Zr", 0.159, 0.0328, 0.734], ["O", 0.2801, 0.7322, 0.519], ["O", 0.3544, 0.8371, 0.8999], ["Zr", 0.1523, 0.5399, 0.8273], ["Zr", 0.9931, 0.5534, 0.5694], ["Zr", 0.2061, 0.5433, 0.6524], ["O", 0.5139, 0.21, 0.5839], ["O", 0.3668, 0.9469, 0.8251], ["Zr", 0.4093, 0.7603, 0.8376], ["O", 0.3246, 0.4963, 0.8003], ["Zr", 0.3487, 0.34, 0.834], ["Zr", 0.4021, 0.5862, 0.7501], ["O", 0.7557, 0.0008, 0.7009], ["O", 0.0772, 0.9526, 0.7828], ["Zr", 0.5199, 0.8757, 0.9289], ["O", 0.4648, 0.7493, 0.5767], ["O", 0.6916, 0.3859, 0.8015], ["O", 0.9039, 0.2222, 0.674], ["O", 0.8409, 0.0603, 0.5633], ["Zr", 0.7322, 0.2241, 0.8109], ["O", 0.9237, 0.7974, 0.714], ["O", 0.6202, 0.6456, 0.4887], ["O", 0.7743, 0.903, 0.7959], ["O", 0.3803, 0.1635, 0.852], ["O", 0.669, 0.74, 0.6858], ["Zr", 0.3436, 0.6142, 0.5644], ["Zr", 0.3601, 0.2384, 0.7097], ["Zr", 0.6824, 0.5614, 0.6968], ["O", 0.1883, 0.3778, 0.8516], ["Zr", 0.0596, 0.8516, 0.663], ["Zr", 0.8919, 0.398, 0.6475], ["O", 0.7823, 0.6296, 0.7564], ["Zr", 0.6691, 0.5582, 0.8044], ["O", 0.6965, 0.7209, 0.5788], ["O", 0.566, 0.5073, 0.742], ["O", 0.0529, 0.45, 0.6227], ["O", 0.6923, 0.9489, 0.9347], ["Zr", 0.1208, 0.7956, 0.5489], ["Zr", 0.5662, 0.3394, 0.6369], ["Zr", 0.222, 0.0898, 0.5601], ["O", 0.8704, 0.2678, 0.5941], ["O", 0.1437, 0.8769, 0.6058], ["O", 0.1232, 0.875, 0.9016], ["O", 0.8099, 0.2672, 0.5122], ["O", 0.1846, 0.2171, 0.7034], ["Zr", 0.9733, 0.2541, 0.5375], ["O", 0.2428, 0.6821, 0.8496], ["Zr", 0.7028, 0.5573, 0.5522]]}, "structure_after_r2scan": {"lattice_angstrom": [[11.347, 0.0, 0.0], [0.0, 11.347, 0.0], [0.0, 0.0, 30.489]], "sites_fractional": [["Al", 0.0694, 0.972, 0.4891], ["Ga", 0.2774, 0.276, 0.463], ["Al", 0.9885, 0.5187, 0.4736], ["Ga", 0.2232, 0.6981, 0.464], ["Al", 0.5231, 0.0342, 0.469], ["Ga", 0.7332, 0.2199, 0.4582], ["Al", 0.5082, 0.5221, 0.469], ["Ga", 0.7284, 0.7488, 0.4547], ["As", 0.114, 0.3787, 0.4243], ["As", 0.3794, 0.1285, 0.4197], ["As", 0.1329, 0.8678, 0.4232], ["As", 0.3758, 0.6192, 0.4176], ["As", 0.6302, 0.3832, 0.4222], ["As", 0.8809, 0.1024, 0.4219], ["As", 0.616, 0.8921, 0.4143], ["As", 0.8761, 0.6298, 0.4172], ["Al", 0.9933, 0.2435, 0.3756], ["Ga", 0.2528, 0.9983, 0.3739], ["Al", 0.0017, 0.755, 0.3727], ["Ga", 0.2444, 0.493, 0.3729], ["Al", 0.5042, 0.2559, 0.3732], ["Ga", 0.7548, 0.003, 0.3703], ["Al", 0.4969, 0.7539, 0.3719], ["Ga", 0.7529, 0.5011, 0.3719], ["As", 0.1246, 0.125, 0.3257], ["As", 0.3754, 0.375, 0.3257], ["As", 0.1246, 0.625, 0.3257], ["As", 0.3754, 0.875, 0.3257], ["As", 0.6246, 0.125, 0.3257], ["As", 0.8754, 0.375, 0.3257], ["As", 0.6246, 0.625, 0.3257], ["As", 0.8754, 0.875, 0.3257], ["Al", 0.0, 0.0, 0.2791], ["Ga", 0.25, 0.25, 0.2791], ["Al", 0.0, 0.5, 0.2791], ["Ga", 0.25, 0.75, 0.2791], ["Al", 0.5, 0.0, 0.2791], ["Ga", 0.75, 0.25, 0.2791], ["Al", 0.5, 0.5, 0.2791], ["Ga", 0.75, 0.75, 0.2791], ["As", 0.1246, 0.375, 0.2326], ["As", 0.3754, 0.125, 0.2326], ["As", 0.1246, 0.875, 0.2326], ["As", 0.3754, 0.625, 0.2326], ["As", 0.6246, 0.375, 0.2326], ["As", 0.8754, 0.125, 0.2326], ["As", 0.6246, 0.875, 0.2326], ["As", 0.8754, 0.625, 0.2326], ["Al", 0.0, 0.25, 0.1861], ["Ga", 0.25, 0.0, 0.1861], ["Al", 0.0, 0.75, 0.1861], ["Ga", 0.25, 0.5, 0.1861], ["Al", 0.5, 0.25, 0.1861], ["Ga", 0.75, 0.0, 0.1861], ["Al", 0.5, 0.75, 0.1861], ["Ga", 0.75, 0.5, 0.1861], ["As", 0.1246, 0.125, 0.1396], ["As", 0.3754, 0.375, 0.1396], ["As", 0.1246, 0.625, 0.1396], ["As", 0.3754, 0.875, 0.1396], ["As", 0.6246, 0.125, 0.1396], ["As", 0.8754, 0.375, 0.1396], ["As", 0.6246, 0.625, 0.1396], ["As", 0.8754, 0.875, 0.1396], ["Al", 0.9997, 0.9983, 0.0897], ["Ga", 0.247, 0.2492, 0.0907], ["Al", 0.0084, 0.4958, 0.0902], ["Ga", 0.2439, 0.7526, 0.0945], ["Al", 0.5028, 0.0043, 0.0906], ["Ga", 0.7518, 0.2444, 0.0928], ["Al", 0.5055, 0.4975, 0.0954], ["Ga", 0.7531, 0.7453, 0.0944], ["As", 0.1259, 0.3678, 0.0371], ["As", 0.381, 0.1375, 0.0433], ["As", 0.1246, 0.867, 0.0423], ["As", 0.3678, 0.6157, 0.0548], ["As", 0.6308, 0.3772, 0.0487], ["As", 0.8632, 0.1163, 0.0416], ["As", 0.6292, 0.866, 0.0468], ["As", 0.8777, 0.6236, 0.0469], ["Al", 0.9661, 0.2571, 0.9939], ["Ga", 0.2776, 0.9826, 0.0023], ["Al", 0.9664, 0.7645, 0.9959], ["Ga", 0.2806, 0.4947, 0.998], ["Al", 0.4861, 0.2967, 0.9986], ["Ga", 0.7563, 0.9619, 0.9908], ["Al", 0.474, 0.7485, 0.0107], ["Ga", 0.7746, 0.4747, 0.0018], ["Zr", 0.7385, 0.8857, 0.8646], ["O", 0.8176, 0.2178, 0.7523], ["O", 0.2249, 0.5927, 0.9562], ["O", 0.8315, 0.4884, 0.5931], ["O", 0.5999, 0.148, 0.7584], ["Zr", 0.9077, 0.0788, 0.6264], ["O", 0.5651, 0.8274, 0.868], ["O", 0.4186, 0.6907, 0.7029], ["Zr", 0.5003, 0.7134, 0.6459], ["O", 0.4333, 0.6105, 0.8849], ["Zr", 0.7328, 0.849, 0.7362], ["O", 0.4616, 0.8882, 0.6626], ["Zr", 0.8611, 0.2746, 0.901], ["O", 0.6642, 0.5494, 0.8719], ["O", 0.4618, 0.3544, 0.8823], ["O", 0.9727, 0.6762, 0.9492], ["O", 0.382, 0.3554, 0.6734], ["O", 0.8828, 0.1913, 0.8394], ["O", 0.5619, 0.5318, 0.6424], ["O", 0.0884, 0.626, 0.4945], ["Zr", 0.5717, 0.8158, 0.5352], ["O", 0.9624, 0.704, 0.5729], ["Zr", 0.6963, 0.1669, 0.7024], ["Zr", 0.5267, 0.1871, 0.8977], ["O", 0.1933, 0.8677, 0.7047], ["O", 0.3299, 0.0395, 0.7376], ["O", 0.8658, 0.3589, 0.971], ["O", 0.4728, 0.928, 0.5047], ["O", 0.3427, 0.0521, 0.604], ["O", 0.9008, 0.8976, 0.6248], ["O", 0.4218, 0.4254, 0.9746], ["O", 0.5581, 0.2213, 0.9584], ["O", 0.031, 0.5832, 0.8782], ["O", 0.9111, 0.9029, 0.9752], ["O", 0.0319, 0.3916, 0.5244], ["Zr", 0.8447, 0.8445, 0.5614], ["O", 0.812, 0.7352, 0.8717], ["O", 0.065, 0.1328, 0.5904], ["Zr", 0.5081, 0.0335, 0.6248], ["O", 0.8631, 0.5365, 0.5115], ["O", 0.6405, 0.3625, 0.5621], ["O", 0.3894, 0.4019, 0.5861], ["O", 0.8959, 0.9805, 0.8809], ["O", 0.0293, 0.5634, 0.78], ["O", 0.83, 0.5444, 0.6767], ["O", 0.0568, 0.1554, 0.7774], ["Zr", 0.3748, 0.8529, 0.7266], ["O", 0.5282, 0.6955, 0.9599], ["O", 0.1683, 0.5881, 0.581], ["O", 0.6835, 0.3497, 0.6729], ["O", 0.5953, 0.0824, 0.8403], ["Zr", 0.9955, 0.0452, 0.8269], ["O", 0.8732, 0.4281, 0.8778], ["O", 0.4422, 0.0319, 0.9195], ["O", 0.9859, 0.8726, 0.5212], ["O", 0.7229, 0.5461, 0.9511], ["O", 0.0184, 0.0152, 0.6852], ["Zr", 0.9871, 0.2501, 0.7287], ["O", 0.3794, 0.2446, 0.7763], ["O", 0.1945, 0.9372, 0.5266], ["O", 0.3372, 0.6164, 0.6319], ["O", 0.5092, 0.6423, 0.8031], ["Zr", 0.5365, 0.5324, 0.9217], ["O", 0.6052, 0.1501, 0.4971], ["O", 0.3067, 0.2141, 0.5242], ["O", 0.2039, 0.0346, 0.9507], ["O", 0.5088, 0.1663, 0.6753], ["O", 0.9777, 0.1754, 0.9434], ["Zr", 0.4657, 0.3226, 0.5352], ["Zr", 0.1422, 0.6872, 0.9135], ["Zr", 0.4613, 0.0574, 0.7955], ["O", 0.3232, 0.7368, 0.7748], ["Zr", 0.0242, 0.9967, 0.9308], ["O", 0.3991, 0.8732, 0.9892], ["O", 0.7365, 0.8483, 0.5067], ["O", 0.1174, 0.0682, 0.8707], ["Zr", 0.9362, 0.6042, 0.7285], ["O", 0.5043, 0.5138, 0.5286], ["O", 0.0772, 0.1226, 0.5026], ["Zr", 0.8503, 0.589, 0.9045], ["Zr", 0.7063, 0.1787, 0.5643], ["O", 0.2468, 0.5134, 0.714], ["O", 0.3984, 0.3871, 0.4779], ["O", 0.5211, 0.9092, 0.7591], ["O", 0.6066, 0.9347, 0.5828], ["O", 0.0634, 0.654, 0.6779], ["O", 0.9767, 0.4146, 0.7116], ["O", 0.6977, 0.2393, 0.8852], ["O", 0.7086, 0.1162, 0.631], ["Zr", 0.2842, 0.9964, 0.8879], ["Zr", 0.1407, 0.021, 0.7354], ["O", 0.2886, 0.7066, 0.522], ["O", 0.3443, 0.8288, 0.9015], ["Zr", 0.1356, 0.5275, 0.8291], ["Zr", 0.9958, 0.5287, 0.5673], ["Zr", 0.1852, 0.5398, 0.6564], ["O", 0.5248, 0.1966, 0.5867], ["O", 0.3563, 0.9334, 0.8265], ["Zr", 0.3937, 0.7465, 0.8406], ["O", 0.3089, 0.4816, 0.8032], ["Zr", 0.3322, 0.3258, 0.8372], ["Zr", 0.3834, 0.5729, 0.7529], ["O", 0.741, 0.9943, 0.7046], ["O", 0.0672, 0.9338, 0.7844], ["Zr", 0.5084, 0.8654, 0.9302], ["O", 0.4735, 0.7165, 0.5786], ["O", 0.6555, 0.3628, 0.8069], ["O", 0.8918, 0.214, 0.6739], ["O", 0.84, 0.0443, 0.5623], ["Zr", 0.7148, 0.2061, 0.811], ["O", 0.8956, 0.7827, 0.7171], ["O", 0.624, 0.6431, 0.4856], ["O", 0.7667, 0.9036, 0.7984], ["O", 0.3662, 0.1499, 0.8545], ["O", 0.6461, 0.7222, 0.6902], ["Zr", 0.3541, 0.585, 0.5666], ["Zr", 0.3466, 0.2201, 0.7135], ["Zr", 0.6639, 0.5414, 0.6982], ["O", 0.1704, 0.3639, 0.8532], ["Zr", 0.0403, 0.836, 0.6664], ["Zr", 0.8774, 0.3891, 0.6466], ["O", 0.7646, 0.5963, 0.7592], ["Zr", 0.6478, 0.5364, 0.8072], ["O", 0.7135, 0.7022, 0.5708], ["O", 0.5448, 0.4913, 0.7434], ["O", 0.0434, 0.437, 0.6258], ["O", 0.6821, 0.9379, 0.9349], ["Zr", 0.1278, 0.772, 0.5523], ["Zr", 0.5194, 0.3454, 0.6356], ["Zr", 0.2221, 0.0858, 0.5597], ["O", 0.864, 0.2538, 0.5938], ["O", 0.1396, 0.8351, 0.612], ["O", 0.1125, 0.8603, 0.9083], ["O", 0.8121, 0.2484, 0.5114], ["O", 0.1717, 0.2027, 0.7074], ["Zr", 0.9726, 0.2295, 0.5373], ["O", 0.2257, 0.6692, 0.8527], ["Zr", 0.7096, 0.5401, 0.5448]]}, "definitions": "The barrier for holes is the channel's valence edge less the insulator's, and that for electrons is the insulator's conduction edge less the channel's. By our own rule, the glass's valence edge passes over one filled level for every 20 anions, which in oxides usually puts it 0.2 to 0.7 eV under the highest, and with nitrogen can put it further. Its conduction edge passes over up to as many empty levels that are spread over fewer than ten atoms.", "run_times": ["r²SCAN and HSE06 on the channel's crystal in our DFT code (8 atoms): 41 s on 16 vCPUs (AMD EPYC).", "melt, quench and vibrations of the glass with PET-MAD, 6 runs (99 atoms): 888 to 1,535 s each on 4 vCPUs (AMD EPYC, Intel Xeon).", "r²SCAN relaxation of the glass in our DFT code, 6 runs (99 atoms): 70 to 394 s each on 16 vCPUs (AMD EPYC, Intel Xeon).", "levels of the glass in our DFT code, once with HSE06 and twice with dielectric-dependent PBE0, 6 runs (99 atoms): 195 to 486 s each on 16 vCPUs (AMD EPYC, Intel Xeon).", "melt and quench of the insulator on the channel with PET-MAD, 10 runs (226 atoms): 1,112 to 1,556 s each on 16 vCPUs (AMD EPYC, Intel Xeon).", "r²SCAN relaxation of the stack in our DFT code, 10 runs (226 atoms): 187 to 436 s each on 16 vCPUs (AMD EPYC, Intel Xeon)."]}